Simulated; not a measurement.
{"formula": "Rh12Ir3Pt", "space_group": "P4/mmm", "property": "Mössbauer parameters", "of": {"nucleus": "193Ir"}, "method": {"name": "r²SCAN", "program": "dft", "known_error": "These runs use's own PAW data, which differ from the ground state's."}, "notes": ["Spin–orbit coupling is left out, which can move the gradients at and beside Ir and Pt. In our tests it moved some heavy elements' by next to nothing, and Bi's in Bi₂Se₃ by over half."], "caution": "Some of these results are doubtful; see the notes after them.", "structure": {"cell": {"a": 3.815, "c": 15.278}, "sites": [["Rh", "1a", 0, 0, 0], ["Rh", "1b", 0, 0, 0.5], ["Rh", "2g", 0, 0, 0.2485], ["Rh", "4i", 0, 0.5, 0.1245], ["Rh", "4i", 0, 0.5, 0.3722], ["Ir", "1c", 0.5, 0.5, 0], ["Ir", "2h", 0.5, 0.5, 0.2503], ["Pt", "1d", 0.5, 0.5, 0.5]], "relaxed_in": "r²SCAN", "starting_structure": "a calculated one from the Alexandria database"}, "values": {"sites": {"Ir1": {"isomer_shift_mm_per_s": 0.67, "quadrupole_splitting_mm_per_s": 0.08}, "Ir2": {"isomer_shift_mm_per_s": 0.71, "quadrupole_splitting_mm_per_s": -0.22, "Vzz_1e21_V_per_m2": -1.44, "asymmetry": 0, "Vzz_axis": "along c"}}, "mean_isomer_shift_mm_per_s": 0.7}, "ground_state": {"method": "r²SCAN", "program": "dft", "energy_above_hull_meV_per_atom": 6, "magnetic_order": "none"}, "notes_on_the_results": {"notes": ["The parameters are for atoms at rest. Velocities are for the γ ray of 73 keV. The splitting has the sign of eQVzz, for the ground level's tabulated quadrupole moment Q of +751 mb (Stone, IAEA, INDC(NDS)-0833, 2021). A site's number counts its element's sites in the structure's order.", "At Ir1, a coarser mesh of k-points changes the quadrupole splitting by 0.04 mm/s.", "So its gradient, in 10²¹ V/m², isn't given as a value: Vzz = +0.53 along c and η = 0.", "At Ir2, a coarser mesh of k-points changes the quadrupole splitting by 0.03 mm/s.", "By Löwdin's projections in the DFT code, Ir1's d orbitals hold 7.84 electrons, and dxy + dx²−y² − (dxz + dyz)/2 − dz² is 0.00, with z along the axis of Vzz; Ir2's d orbitals hold 7.82 electrons, and dxy + dx²−y² − (dxz + dyz)/2 − dz² is −0.01, with z along the axis of Vzz. These counts move charge from anions to cations, so they compare only between sites with like neighbours, and to about 0.03 electron. A positive imbalance makes Vzz more positive, but uneven p orbitals, which aren't counted, often outweigh it.", "The isomer shift is against Ir metal, from the density at the nucleus by a straight line that is fitted to the measured shifts of 7 sites. So few sites make the known error itself unsure, and five of them are complex ions, which we calculated in salts of our own choice."]}, "run_times": {"this_property": ["r²SCAN single point with electric field gradients (16 atoms, 864 k-points): 2.0 min on 4 vCPUs (Intel Xeon).", "r²SCAN single point with electric field gradients on a coarser k-mesh as a check (16 atoms, 392 k-points): 81 s on 4 vCPUs (Intel Xeon).", "r²SCAN single point (16 atoms, 972 k-points): 39 s on 16 vCPUs (Intel Xeon).", "Together these used 24 vCPU-minutes."]}}